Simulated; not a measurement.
{"formula": "Sr2MgAg3Sb4", "space_group": "P-4m2", "property": "Bader charges", "method": {"name": "r²SCAN+rVV10, with Bader's analysis of the density", "program": "our DFT code", "known_error": "In our tests on over 100 crystals, our DFT code's and VASP's mean charges of an element differed by 0.01 e in the median, and by about 0.3 e at most, in perchlorates, where our DFT code's match a calculation with all the electrons."}, "notes": ["Sites are numbered by element in the order of the structure's list, and are given only where an element's atoms differ by 0.05 e or more.", "A Bader charge is not an oxidation state: in a salt it's usually smaller, and in an alloy it also counts how the atoms share the space.", "Our own script averages the atoms' charges, and gives any maximum of the density on a bond between two like atoms of a non-metal or metalloid to those atoms.", "Electrons between the atoms, as in an electride, count as an atom's unless the density has a maximum there.", "The values leave out spin–orbit coupling."], "structure": {"cell": {"a": 4.729, "c": 11.802}, "sites": [["Sr", "2g", 0, 0.5, 0.2629], ["Mg", "1a", 0, 0, 0], ["Ag", "1b", 0.5, 0.5, 0], ["Ag", "2g", 0, 0.5, 0.6342], ["Sb", "1c", 0.5, 0.5, 0.5], ["Sb", "1d", 0, 0, 0.5], ["Sb", "2g", 0, 0.5, 0.8613]], "relaxed_in": "r²SCAN+rVV10", "starting_structure": "a calculated one from the Alexandria database"}, "values": {"mean_charges_e": {"Sr": 1.46, "Mg": 1.56, "Ag": -0.31, "Sb": -0.89}, "charges_of_unlike_sites_e": {"Ag1": -0.26, "Ag2": -0.34, "Sb1": -0.39, "Sb2": -0.4, "Sb3": -1.38}, "mean_basin_volumes_Å3": {"Sr": 21.3, "Mg": 7.4, "Ag": 23.6, "Sb": 35.8}}, "ground_state": {"method": "r²SCAN+rVV10", "program": "our DFT code", "energy_above_hull_meV_per_atom": 51, "magnetic_order": "none"}, "run_times": {"this_property": ["Our DFT code, r²SCAN+rVV10 single point with Bader charges (10 atoms, 384 k-points): 40 s on 4 vCPUs (AMD EPYC)."]}}